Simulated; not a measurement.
{"formula": "CaGa2Se4", "space_group": "Fddd", "property": "point defect", "of": {"defect": "Ca on Ga's site", "site": ["Ga", "32h", 0.0848, 0.3044, 0.2497]}, "method": {"name": "HSE06 supercell at one k-point, with the atoms held where r²SCAN left them after a search in PBEsol, and corrected for its size", "program": "VASP 6.6.1, with our DFT code for the band gap and the permittivities, and pydefect 0.10.1 for the correction", "known_error": "This sort of defect wasn't checked systematically, but donors' levels deeper than 0.1 eV were 0.3 eV from measured ones on average, and anion vacancies' 0.5 eV; it binds localised holes less deeply than our study in r²SCAN, by up to 2 eV in the widest gaps."}, "notes": ["Only the nearest neighbours are listed, so longer bonds may be left out.", "The remaining notes are on the crystal's structure and ground state.", "The gap in r²SCAN is typically 20 to 30% too narrow, by our tests."], "caution": "Some of these results are doubtful; see the notes after them.", "values": {"host_band_gap_eV": 3.03, "stable_charges": [0, -1], "further_charges_may_be_stable": true, "transition_levels": [{"charges": "0/-1", "above_valence_band_eV": 0.54, "below_conduction_band_eV": 2.5}]}, "structure": {"origin_choice": 2, "cell": {"a": 12.737, "b": 21.107, "c": 21.213}, "sites": [["Ca", "8a", 0.125, 0.125, 0.125], ["Ca", "8b", 0.125, 0.125, 0.625], ["Ca", "16g", 0.125, 0.125, 0.3729], ["Ga", "32h", 0.0848, 0.3044, 0.2497], ["Ga", "32h", 0.1237, 0.2612, 0.7506], ["Se", "32h", 0.0021, 0.0932, 0.2486], ["Se", "32h", 0.016, 0.083, 0.7514], ["Se", "32h", -0.0016, 0.2502, 0.1631], ["Se", "32h", 0.0016, 0.2501, 0.6636]], "relaxed_in": "r²SCAN", "starting_structure": "a measured one from the Crystallography Open Database"}, "ground_state": {"method": "r²SCAN", "program": "our DFT code", "energy_above_hull_meV_per_atom": 0, "magnetic_order": "none"}, "notes_on_the_results": {"notes": ["Charges from +3 to −1 were calculated, in a supercell of 56 atoms whose images lie 12.3 Å apart. There, at one mean-value k-point, away from Γ, VASP relaxed 17 defect structures with PBEsol, and then, with r²SCAN, the best at each charge that the defect held. A relaxation stops, often at its first step in the second functional, once it is predicted to gain under 4 meV more in the first or 8 meV in the second, and that gain is counted. One that runs out of steps may have up to 50 meV left. The size correction (after Kumagai and Oba) uses a static permittivity of 9.8 to 12.6 by axis. Of two sites it is on the one that is lowest at a charge of −1, by 0.16 eV in PBEsol. Its other charges were started only there, and on another site its levels may differ.", "VASP then ran HSE06 on three of the defect's structures and on the perfect cell, with the atoms held. Those are the states that were stable in r²SCAN or might become so, and the hybrid hasn't tested any other charge. The valence-band top is the perfect cell's highest level, moved by r²SCAN's step from its k-point to the true top, and the gap of 3.0 eV is HSE06's by our DFT code.", "As the Fermi level rises through the gap, the defect's charge goes from 0 to −1. (0/−1) lies 0.54 eV above the valence-band top and 2.50 eV below the conduction-band bottom. No positive state was found to be stable in the gap (but no starting structure put a second hole into the first one's distortion).", "Counting from the valence-band top, the study from r²SCAN's energies, in the same gap, has (0/−1) at 0.72 eV. That study's energy at a charge of 0 isn't plain r²SCAN's, whose self-interaction tends to spread a carrier. The trapped hole's energy is taken from its orbital, as calculated in the same structure without that carrier.", "At a charge of −1, it has 5 Se at 2.69 to 3.18 Å and 1 Ga at 3.15 Å, where Ga had 4 Se at 2.39 to 2.43 Å and 1 Ga at 3.15 Å, and lies 0.5 Å off the site. At a charge of 0, with one unpaired electron and 68% of the atoms' spin on two Se, it has 5 Se at 2.76 to 3.10 Å and 1 Ga at 3.21 Å, where Ga had 4 Se at 2.39 to 2.43 Å and 1 Ga at 3.15 Å, and lies 0.6 Å off the site, and two Se have formed a bond of 2.81 Å.", "With self-interaction taken out, the study in r²SCAN traps a hole 0.72 eV from the valence-band top, at a charge of 0. Methods can differ by half an eV or more on such a carrier, even on one structure.", "HSE06 often makes so wide a gap too narrow, by a few tenths of an eV or, in the widest, by over 2 eV, so levels may lie further from one edge or both than is given, and one just inside the true gap may be missed.", "The remaining notes are on the crystal's structure and ground state.", "An estimate puts this formula's other structure higher. It rests on a stored DFT result in our DFT code's r²SCAN+rVV10, shifted by a fit to the scale of our DFT code's r²SCAN. Only the shift depends on a structure that a learned potential relaxed."]}, "run_times": {"this_property": ["Our DFT code, r²SCAN single point (56 atoms, 2×2×2 k-mesh): 39 s on 4 vCPUs (AMD EPYC).", "Our DFT code, HSE06 single point with band energies (56 atoms, 4 k-points, bands at 3 k-points): 15 min on 32 vCPUs (AMD EPYC).", "Our DFT code, r²SCAN single point with band energies (56 atoms, 3×3×3 k-mesh, bands at 4 k-points): 35 s on 16 vCPUs (AMD EPYC).", "Our DFT code, r²SCAN DFPT Γ-point phonons, permittivity and Born charges with their ground state (56 atoms, 16 k-points, further k-points of its own for the field's response): 9.6 min on 16 vCPUs (AMD EPYC).", "pydefect, finite-size charge corrections, 28 runs: 2 to 5 s each on 4 vCPUs, summing to 70 s.", "Its runs, timed or not, include those on the perfect crystal, and the semilocal search for the defect's structures."]}}